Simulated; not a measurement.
{"formula": "Sr2Pt4AuSb3", "space_group": "P-4m2", "property": "relaxed structure and formation energy", "method": {"name": "r²SCAN", "program": "our DFT code", "known_error": "On compounds other than oxides and halides in our tests, it missed measured formation enthalpies by 0.06 eV per atom and volumes by 1.6% on average. Its competing phases and elements may have used any of our builds. Put on one zero, their energies agreed within 0.13 meV per atom in nine of ten, but about one magnetic run in fifty ended in another state."}, "notes": ["A learned potential took the relaxation's first steps, and DFT finished it. No distortion of lower symmetry was looked for, except any that an order of spins or orbitals brings, so the crystal may be unstable against one.", "The values with spin–orbit coupling rest on a further run, with no atom moved. All the others leave it out. In our tests on six compounds, our DFT code and VASP differed by 0.01 eV per atom on average in the coupling's effect on the formation energy.", "The hull is built from a list of measured and predicted phases of these elements, in the same method. Most of those were relaxed by a learned potential and then loosely by DFT, which in a few left the potential's cell as it was.", "In our tests the cohesive energies of 22 transition metals missed by 0.4 eV per atom on average, and a compound carries its elements' errors in proportion.", "The states at the Fermi level are averaged over about 0.1 eV.", "A label such as Pt1 counts that element's sites, in the structure's order.", "The formation energy is relative to fcc Sr (ferromagnetic in r²SCAN, unlike the real metal; the moments lower that metal by about 8 meV per Sr atom), fcc Pt, fcc Au and rhombohedral Sb.", "Our list of phases has no other structure of this formula, so none was compared."], "values": {"formation_energy_eV_per_atom": -0.796, "energy_above_hull_meV_per_atom": 1, "cohesive_energy_eV_per_atom": 4.53, "band_gap_eV": 0.0, "states_at_fermi_level_per_eV_per_atom": 0.38, "unenhanced_sommerfeld_coefficient_mJ_per_K2_per_mol_of_atoms": 0.89, "density_g_per_cm3": 11.04, "volume_Å3_per_atom": 22.82, "magnetic_order": "none", "formation_energy_with_spin_orbit_eV_per_atom": -0.764, "band_gap_with_spin_orbit_eV": 0.0, "states_at_fermi_level_with_spin_orbit_per_eV_per_atom": 0.39, "dimensions_of_bonding": 3, "is_polar": false, "nearest_neighbours_Å": {"Pt–Sb": 2.58, "Pt–Au": 2.69, "Sr–Au": 3.47}, "neighbours": {"Sr": "2 Au at 3.47 Å, 6 Sb (2 at 3.47 and 4 at 3.57 Å) and 8 Pt (4 at 3.53 and 4 at 3.54 Å) [1 more Sb at 3.96 Å]", "Pt1 and Pt2": "4 Sb at 2.68 Å, 4 Pt at 3.31 Å and 4 Sr at 3.53 Å", "Pt3": "3 Sb (1 at 2.58 and 2 at 2.69 Å), 2 Au at 2.69 Å and 4 Sr at 3.54 Å", "Au": "4 Pt at 2.69 Å, 4 Sb at 3.31 Å and 4 Sr at 3.47 Å [distorted cuboctahedron]", "Sb1": "4 Pt at 2.69 Å, 4 Au at 3.31 Å and 4 Sr at 3.47 Å", "Sb2": "5 Pt (1 at 2.58 and 4 at 2.68 Å) and 4 Sr at 3.57 Å [1 more Sr at 3.96 Å]"}, "lowest_mixture_of_other_formulas": [{"formula": "SrPt4Sb6", "space_group": "C2/c", "share_of_atoms": 0.406, "formation_energy_eV_per_atom": -0.691, "structure_is_by_analogy": true}, {"formula": "Sr3Pt7Au2", "space_group": "R-3m", "share_of_atoms": 0.298, "formation_energy_eV_per_atom": -0.773, "structure_is_from": "Alexandria"}, {"formula": "SrPtSb", "space_group": "I4_1md", "share_of_atoms": 0.236, "formation_energy_eV_per_atom": -1.09, "structure_is_from": "Alexandria"}, {"formula": "SrAu5", "space_group": "P6/mmm", "share_of_atoms": 0.06, "formation_energy_eV_per_atom": -0.482, "structure_is_from": "the Materials Project"}], "energy_above_that_mixture_meV_per_atom": 1}, "structure": {"cell": {"a": 4.68, "c": 10.419}, "sites": [["Sr", "2g", 0, 0.5, 0.2539], ["Pt", "1a", 0, 0, 0], ["Pt", "1b", 0.5, 0.5, 0], ["Pt", "2g", 0, 0.5, 0.6269], ["Au", "1c", 0.5, 0.5, 0.5], ["Sb", "1d", 0, 0, 0.5], ["Sb", "2g", 0, 0.5, 0.8743]], "relaxed_in": "r²SCAN", "before_relaxation": {"source": "a calculated one from the Alexandria database", "space_group": "P-4m2", "cell": {"a": 4.714, "c": 10.507}, "sites": [["Sr", "2g", 0, 0.5, 0.2543], ["Pt", "1a", 0, 0, 0], ["Pt", "1b", 0.5, 0.5, 0], ["Pt", "2g", 0, 0.5, 0.6285], ["Au", "1c", 0.5, 0.5, 0.5], ["Sb", "1d", 0, 0, 0.5], ["Sb", "2g", 0, 0.5, 0.875]]}}, "notes_on_the_results": {"notes": ["The relaxed crystal is itself among the listed phases, one from Alexandria.", "No lower state came from starting with parallel or opposed spins."]}, "run_times": {"relaxation_and_ground_state": ["The learned potential PET-MAD, first guess at the structure, which DFT may not use (10 atoms): 21 s on 4 vCPUs (AMD EPYC).", "Our DFT code, r²SCAN single point, 7 runs (10 atoms): from 10 s (144 k-points, light settings) to 24 s (144 k-points, spin-polarised, light settings) on 4 vCPUs (AMD EPYC), summing to 2.3 min.", "Our DFT code, r²SCAN single point, 3 runs (20 atoms, 72 k-points, spin-polarised, light settings): 18 to 32 s each on 16 vCPUs (AMD EPYC), summing to 76 s.", "Our DFT code, r²SCAN relaxation (10 atoms, 192 k-points, 6 steps): 14 s on 16 vCPUs (AMD EPYC).", "Our DFT code, r²SCAN single point with band energies (10 atoms, 196 k-points, bands at 121 k-points): 19 s on 16 vCPUs (AMD EPYC).", "Our DFT code, r²SCAN single point with density of states (10 atoms, 72 k-points, 576-point k-mesh for the density of states): 27 s on 4 vCPUs (AMD EPYC).", "Our DFT code, r²SCAN+SOC single point with density of states (10 atoms, 72 k-points, 576-point k-mesh for the density of states): 32 s on 16 vCPUs (AMD EPYC).", "Together these used 50 vCPU-minutes."]}}